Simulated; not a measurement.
{"formula": "Ti2PdAu", "space_group": "P4/mmm", "property": "a calculation that gave no result", "of": {"calculation": "magnetocrystalline anisotropy", "settings": {"functional": "r2SCAN", "self-consistent": false}}, "method": {"name": "magnetocrystalline anisotropy, for the crystal as relaxed in r²SCAN", "program": "dft"}, "notes": ["The remaining notes are on the crystal's structure and ground state.", "r²SCAN can give a metal moments that are too large, or that the real one lacks, and can choose the wrong order."], "structure": {"cell": {"a": 4.009, "c": 3.998}, "sites": [["Ti", "2e", 0, 0.5, 0.5], ["Pd", "1a", 0, 0, 0], ["Au", "1c", 0.5, 0.5, 0]], "relaxed_in": "r²SCAN", "starting_structure": "a calculated one from the Alexandria database"}, "ground_state": {"method": "r²SCAN", "program": "dft", "energy_above_hull_meV_per_atom": 45, "magnetic_order": "antiferromagnetic"}, "notes_on_the_results": {"notes": ["The anisotropy is not settled, since the spins' response to spin–orbit coupling could not be solved."]}, "run_times": {"this_calculation": ["r²SCAN single point with force-theorem magnetic anisotropy, stopped by an error (8 atoms, 405 k-points, spin-polarised): 10 s on 16 vCPUs (AMD EPYC)."]}}